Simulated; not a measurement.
{"formula": "C7H15ClN2O", "space_group": "P2_1", "property": "orbital make-up of the electronic states", "method": {"name": "r²SCAN+rVV10, with Löwdin's projections of the states", "program": "our DFT code", "known_error": "In our tests on 61 crystals, our DFT code and VASP agreed within 0.05 eV on a centre and 1 point on a share nine times in ten, but another choice of orbitals often changes a share by 10 to 60% of itself, and typically moves a centre by 0.1 eV, or by 0.3 for an early metal's d and 0.7 for a metal's p."}, "notes": ["Our DFT code projects the states on free atoms' orbitals, made orthogonal by Löwdin's method, and our own script averages over energy, so counts and shares are approximate.", "A shell's centre is the mean energy of the middle 80% of its filled states, over all its element's atoms, and its marks are the means around their 10% and 90% points. Its count includes its share of the bonds, so a formally empty shell has one too.", "What a shell has below the lowest energy that is counted, as in the 2s bands of N, O and F, is left out, so its count can be short.", "Energies are from the valence-band top, and states are counted down to −12 eV. A shell may have gaps between its marks, so its centre is a mean and needn't be a level. Weight in a distant band can pull a mark far out, and the centre too.", "The shares of the highest filled and the lowest empty state are means over any states that are degenerate with them. Those within 0.3 eV can differ, since a flatter band nearby can outweigh that state.", "The rest of the states lies in shells that aren't named, such as most elements' outer s, or in no orbital, as between the atoms.", "The remaining notes are on the crystal's structure and ground state.", "In a crystal of molecules, the gap in r²SCAN+rVV10 was typically 35 to 45% narrower than by G₀W₀ in our tests."], "structure": {"cell": {"a": 7.146, "b": 8.771, "c": 7.758, "beta": 106.22}, "sites": [["C", "2a", 0.0711, -0.0025, 0.2549], ["C", "2a", 0.0769, 0.8441, 0.1872], ["C", "2a", 0.1002, 0, 0.4601], ["C", "2a", 0.2664, 0.9268, 0.8614], ["C", "2a", 0.3037, 0.9436, 0.5535], ["C", "2a", 0.3966, 0.16, 0.7659], ["C", "2a", 0.4117, 0.4281, 0.1895], ["H", "2a", 0.0716, 0.5466, 0.8109], ["H", "2a", 0.0812, 0.1198, 0.4926], ["H", "2a", 0.1669, 0.4497, 0.5521], ["H", "2a", 0.1225, 0.9782, 0.821], ["H", "2a", 0.1828, 0.0663, 0.2196], ["H", "2a", 0.2566, 0.804, 0.8407], ["H", "2a", 0.2506, 0.2077, 0.7314], ["H", "2a", 0.3058, 0.8189, 0.5532], ["H", "2a", 0.3423, 0.9543, 1.0003], ["H", "2a", 0.3246, 0.4794, 0.2691], ["H", "2a", 0.3537, 0.4593, 0.0487], ["H", "2a", 0.4065, 0.9865, 0.484], ["H", "2a", 0.4202, 0.3048, 0.2062], ["H", "2a", 0.4725, 0.1855, 0.9052], ["H", "2a", 0.4781, 0.2047, 0.6778], ["O", "2a", 0.0379, 0.4063, 0.4918], ["N", "2a", 0.0796, 0.7211, 0.1346], ["N", "2a", 0.3852, 0.9904, 0.747], ["Cl", "2a", 0.4072, 0.5522, 0.7221]], "relaxed_in": "r²SCAN+rVV10", "starting_structure": "a measured one from the Crystallography Open Database"}, "values": {"filled_shells": {"C 2p": {"electrons_per_atom": 2.9, "centre_eV": -4.76, "lower_mark_eV": -7.8, "upper_mark_eV": -2.4}, "H 1s": {"electrons_per_atom": 0.6, "centre_eV": -4.91, "lower_mark_eV": -8.7, "upper_mark_eV": -3.0}, "O 2p": {"electrons_per_atom": 4.8, "centre_eV": -3.13, "lower_mark_eV": -7.8, "upper_mark_eV": -0.4}, "N 2p": {"electrons_per_atom": 3.0, "centre_eV": -3.73, "lower_mark_eV": -7.2, "upper_mark_eV": -2.1}, "Cl 3p": {"electrons_per_atom": 5.7, "centre_eV": -0.23, "lower_mark_eV": -1.2, "upper_mark_eV": -0.1}}, "shares_within_0.3_eV_of_the_valence_band_top_percent": {"Cl 3p": 83, "O 2p": 7, "C 2p": 7, "H 1s": 1, "N 2p": 1, "the rest": 1}, "shares_within_0.3_eV_of_the_conduction_band_bottom_percent": {"C 2p": 40, "N 2p": 31, "H 1s": 15, "the rest": 14}, "shares_of_the_highest_filled_state_percent": {"Cl 3p": 71, "O 2p": 17, "C 2p": 7, "H 1s": 3, "N 2p": 1, "the rest": 1}, "shares_of_the_lowest_empty_state_percent": {"C 2p": 36, "N 2p": 26, "H 1s": 21, "the rest": 18}}, "ground_state": {"method": "r²SCAN+rVV10", "program": "our DFT code", "energy_above_hull_meV_per_atom": 179, "magnetic_order": "none"}, "run_times": {"this_property": ["Our DFT code, r²SCAN+rVV10 single point with density of states (52 atoms, 48 k-points, 448-point k-mesh for the density of states): 1.8 min on 16 vCPUs (AMD EPYC)."]}}